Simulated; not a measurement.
{"material": "amorphous Al₃₈B₃₇Si₂₅ oxide", "nominal_atomic_percent": {"Al": 14.48, "B": 14.1, "O": 61.9, "Si": 9.52}, "how_its_cells_were_made": "The learned potential PET-MAD-S 1.6 cooled 6 melts of about 98 atoms (starting temperature 4200 to 4500 K) at 110 to 120 K/ps, with its pressure corrected to DFT's, to 45% of their starting temperature, and then to 300 K in a few ps. VASP, in r²SCAN+rVV10 without spin, then relaxed each glass's atoms and volume at 0 K. Springs kept the hot anions from pairing. So fast a quench leaves more disorder than a real glass has, and the composition may really crystallise or unmix.", "cell": "Number 1 of 6. One cell's values scatter about the glass's.", "atoms_in_the_cell": {"Al": 14, "B": 14, "O": 60, "Si": 9}, "structure": {"method": "A learned potential's quench, last relaxed in r²SCAN+rVV10 by our DFT code.", "cubic_cell_side_angstrom": 10.672, "positions_angstrom": {"Al": [[0.79, 8.05, 0.48], [3.72, 1.68, 8.39], [8.06, 10.09, 6.43], [3.49, 7.8, 4.39], [8.25, 3.39, 3.39], [9.9, 0.27, 0.09], [4.84, 7.45, 6.73], [1.87, 5.37, 3.21], [2.67, 9.18, 7.58], [10.12, 5.38, 7.9], [10.07, 5.18, 1.86], [6.14, 9.49, 3.29], [7.54, 4.61, 8.38], [6.22, 5.63, 0.15]], "B": [[4.83, 5.98, 8.87], [10.41, 0.41, 6.68], [1.03, 10.23, 2.35], [6.09, 1.82, 2.43], [0.27, 9.54, 8.61], [5.84, 6.27, 4.83], [1.96, 1.37, 3.67], [10.45, 1.65, 2.68], [3.22, 6.4, 10.55], [1.94, 1.4, 7.08], [7.13, 5.76, 2.65], [1.71, 4.64, 0.23], [6.57, 0.73, 4.61], [3.49, 3.18, 4.47]], "O": [[5.56, 1.56, 1.22], [10.31, 1.76, 10.05], [9.02, 6.55, 5.01], [9.34, 3.92, 8.7], [3.06, 1.85, 4.33], [3.42, 8.46, 6.14], [8.46, 8.47, 6.79], [0.14, 5.17, 6.34], [6.83, 3.88, 6.92], [5.95, 9.08, 10.49], [6.91, 10.12, 4.97], [9.59, 3.93, 0.74], [6.66, 2.91, 2.91], [2.29, 6.98, 3.53], [5.25, 1.94, 7.37], [4.63, 3.4, 5.26], [8.94, 3.87, 4.9], [6.48, 5.62, 3.87], [5.16, 0.25, 8.98], [8.34, 5.06, 2.57], [2.91, 4.17, 3.82], [0.1, 5.22, 3.59], [4.03, 2.42, 9.91], [8.33, 8.15, 10.38], [0.04, 0.49, 1.83], [2.31, 7.33, 0.12], [0.14, 9.47, 10.04], [6.54, 6.92, 5.89], [7.5, 0.45, 7.72], [2.47, 2.56, 7.47], [8.22, 10.64, 0.18], [10.09, 6.8, 0.96], [7.93, 5.62, 10.12], [5.65, 4.09, 0.65], [0.83, 1.17, 6.34], [0.87, 2.15, 3.35], [4.71, 8.73, 3.62], [1.26, 4.9, 1.51], [9.22, 2.1, 2.73], [10.29, 10.58, 8.01], [1.92, 0.05, 3.27], [2.96, 5.07, 10.57], [9.46, 0.21, 5.78], [6.77, 1.82, 5.33], [5.76, 8.53, 7.82], [2.72, 0.32, 7.59], [3.56, 8.96, 9.06], [8.4, 5.91, 7.45], [7.29, 9.12, 2.09], [10.25, 6.59, 9.16], [1.05, 8.7, 7.93], [6.0, 0.69, 3.33], [4.14, 6.26, 7.79], [4.54, 6.47, 5.09], [6.66, 2.38, 9.55], [5.94, 5.22, 8.97], [6.59, 6.44, 1.65], [0.99, 9.01, 1.88], [0.97, 4.05, 9.91], [4.6, 6.58, 10.17]], "Si": [[7.43, 9.26, 0.49], [6.36, 1.22, 8.44], [10.16, 3.34, 10.05], [5.41, 2.68, 0.01], [5.12, 9.26, 9.11], [5.85, 2.91, 6.16], [9.9, 5.15, 5.01], [8.16, 7.02, 6.28], [9.08, 6.75, 10.27]]}}, "density": {"method": "The volume that VASP's r²SCAN+rVV10 gave after the learned potential's quench.", "known_error": "It was 4% from the measured density (root mean square) in 45 oxide glasses and dense films.", "g_per_cm3": 2.38}, "thermal_conductivity": {"method": "Calculated by the harmonic theory of Allen and Feldman, in r²SCAN+rVV10 without spin, by our plane-wave PAW DFT code. That relaxed the cell's atoms again at its volume, to 0.003 eV/Å, and found its force constants by perturbation theory, at 500 eV and Γ. They were interpolated to 4×4×4 wavevectors, with the long-ranged forces of the Born charges. A mode's diffusivity sums its couplings to the others by the heat flux, and we gave that sum's delta function a Gaussian's standard deviation of 1.7 meV, which is four spacings of the lower half of the modes. The modes have Bose–Einstein statistics, and the structure is frozen at every temperature. Anharmonicity, the long free paths of sound waves, any electrons' heat and a film's interfaces are left out.", "known_error": "It usually reads low, and it failed its check on films. For about 55 bulk oxide glasses at room temperature, it gave a median 0.8 of the measured value, and 0.65 to 1.1 for eight in ten. About a quarter of those were measured as diffusivities, which we multiplied by our own heat capacities. For 19 oxide and nitride films the median was 0.8 too, but that range was 0.5 to 1.6, and it predicted the changes between one laboratory's films no better than assuming none. In–Zn and In–Ga–Zn oxides read 0.45 to 0.75, and no oxide of Hf or Zr could be checked. Other temperatures are nearly unchecked, and the cold values can be much lower still, as Si₃N₄'s was at 100 K.", "at_300_k_w_per_m_k": 0.801, "along_x_y_and_z_at_300_k_w_per_m_k": [0.758, 0.766, 0.878], "by_temperature_w_per_m_k": {"100 K": 0.387, "150 K": 0.544, "200 K": 0.657, "250 K": 0.739, "300 K": 0.801, "400 K": 0.885, "500 K": 0.938, "600 K": 0.973}}, "dielectric_response": {"method": "Perturbation theory in r²SCAN+rVV10 by our DFT code, on a shifted 2×2×2 mesh, with the ions' part from the harmonic modes at Γ. One soft mode can dominate that part in a cell.", "known_error": "These weren't themselves checked against measurements. In 356 oxide cells both constants were a median 2% above those of a method in VASP, whose static constant erred by about 25% against measured oxides. That one was 1.6 to 1.8 times too high for five of nine films with much La or Zr, and only 0.4 to 0.6 of the four highest measured constants, those of Nb₂O₅, SrTa₂O₆, LaLuO₃ and a bismuth borate.", "electronic_dielectric_constant": 2.36, "static_dielectric_constant": 4.76, "mean_born_charges_e": {"Al": 2.75, "B": 2.16, "O": -1.61, "Si": 3.11}}, "run_times": ["r²SCAN+rVV10 relaxation, perturbation theory with a field and Allen–Feldman sums in our DFT code (97 atoms): 344 s on 16 vCPUs (AMD EPYC)."]}